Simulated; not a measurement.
{"formula": "Hf4PtN2", "space_group": "Cmcm", "property": "electric field gradients and quadrupole couplings", "method": {"name": "r²SCAN", "program": "dft", "known_error": "In our tests on 74 crystals, 83 quadrupole couplings of various elements lay typically 10% from the measured ones, and within 25% four times in five, though small ones can be far off."}, "notes": ["The gradients are for atoms at rest. Vzz is the tensor's principal value of largest size. A coupling is the size of eQVzz/h, for the isotope's tabulated quadrupole moment Q (Stone, IAEA, INDC(NDS)-0833, 2021). A site's number counts its element's sites in the structure's order.", "Spin–orbit coupling is left out, which can move the gradients at and beside Hf and Pt. In our tests it moved some heavy elements' by next to nothing, and Bi's in Bi₂Se₃ by over half."], "caution": "Some of these results are doubtful; see the notes after them.", "structure": {"cell": {"a": 3.307, "b": 11.055, "c": 11.623}, "sites": [["Hf", "4a", 0, 0, 0], ["Hf", "4c", 0, 0.4215, 0.25], ["Hf", "8f", 0, 0.2649, 0.6076], ["Pt", "4c", 0, 0.1106, 0.25], ["N", "8f", 0, 0.3666, 0.0594]], "relaxed_in": "r²SCAN", "starting_structure": "a calculated one from the Alexandria database"}, "values": {"sites": {"Hf1": {"Vzz_1e21_V_per_m2": 6.33, "asymmetry": 0.67, "isotope": "177Hf", "quadrupole_coupling_size_MHz": 516, "highest_NQR_line_MHz": 105}, "Hf2": {"Vzz_1e21_V_per_m2": -8.82, "asymmetry": 0.24, "isotope": "177Hf", "quadrupole_coupling_size_MHz": 719, "highest_NQR_line_MHz": 153}, "Hf3": {"Vzz_1e21_V_per_m2": 7.54, "asymmetry": 0.97, "isotope": "177Hf", "quadrupole_coupling_size_MHz": 614, "highest_NQR_line_MHz": 118}, "Pt": {"Vzz_1e21_V_per_m2": null}, "N": {"Vzz_1e21_V_per_m2": 0.56, "asymmetry": 0.68, "Vzz_axis": "along a", "isotope": "14N", "quadrupole_coupling_size_MHz": 0.278, "highest_NQR_line_MHz": 0.255}}}, "ground_state": {"method": "r²SCAN", "program": "dft", "energy_above_hull_meV_per_atom": 34, "magnetic_order": "none"}, "notes_on_the_results": {"notes": ["In 10²¹ V/m², Vzz comes out as +30.8 (asymmetry 0.44) at Pt. That isn't given as a value, since it's what is left of large parts that cancel, on which our codes have disagreed.", "By Löwdin's projections, N's p orbital along the axis of Vzz holds 1.40 electrons, and the two across it 1.41 each on average. These counts move charge from anions to cations, so they compare only between sites with like neighbours, and to about 0.03 electron. In our tests an imbalance of under 0.2 electron followed the gradient poorly.", "At Hf1, Hf2 and Hf3, a coarser mesh of k-points may change the gradient by up to a quarter, or by 0.04 × 10²¹ V/m² where it is small.", "Where the asymmetry is near 1, Vzz's sign and axis say little."]}, "run_times": {"this_property": ["r²SCAN single point with electric field gradients, 2 runs (14 atoms): 35 s (450 k-points) and 60 s (882 k-points) on 16 vCPUs (Intel Xeon).", "r²SCAN single point (14 atoms, 450 k-points): 32 s on 16 vCPUs (Intel Xeon).", "Together these used 34 vCPU-minutes."]}}